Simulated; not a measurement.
{"fragment": "IrF6", "formula": "IrF6", "covered_by": "CH3*, 6 in the cell, or 5.8 a nm²", "face": "Ir(111)", "about": "Part of a network of reactions for the thermal atomic layer deposition of Ir on itself. The slab was cut from the crystal at rev-vdW-DF2's lattice (a = 3.859 Å), and is 11.1 Å thick, with its lowest 67% of atoms held. In rev-vdW-DF2's tests of this slab with Cl, CO and an adatom, a finer k-mesh than the energies' moved an energy of adsorption by up to 0.02 eV (1.0%), a wider cell (where the site was the same) by 0.05 eV (2.3%), and more held layers by 0.06 eV (2.9%), where the percentages are of those energies' mean size.", "method": "Plane-wave PAW DFT in our DFT code. rev-vdW-DF2 made the structures and vibrations, from starts that learned potentials proposed, and r²SCAN+rVV10, optB88-vdW and RPBE are single points on those structures. optB88-vdW is close kin to rev-vdW-DF2, so their agreement shows little. RPBE has no dispersion, so it binds large fragments too weakly, to the slab and to each other. A star marks what is adsorbed. Energies are electronic, with no zero-point energy unless they say so. PET-MAD ran with D3 dispersion. The slab is Ir96, with its lowest 64 atoms held, in a cell of 1.03 nm² by 30 Å, with a dipole correction. Its k-mesh is 2×2 shifted for structures and 3×3 shifted for energies, which are extrapolated from a Gaussian smearing of 0.2 eV. Each energy had a search for lower electronic states. rev-vdW-DF2's also tested for a magnet, and the other methods have spin only where it found one. In a bond or a structure the slab's atoms are marked (s) and the layer's (l), and z is from the slab's highest atom under the layer alone. Atoms count as bonded within 1.22 times the sum of their covalent radii plus 0.1 Å, and hollows of different stacking aren't told apart. Wavenumbers are with the slab held still, so by the reduced mass the stretch of a bond to one of its atoms is too low, by up to about half where that atom is much the lighter. The layer is held still too, so the stretch of a heavy atom's bond to one of its light atoms can be several times too low. The layer's copies are spectators, and whatever the equation names is added to them. Every structure has that same count, which stay whole on the slab but are arranged anew, and its energy is taken against the layer alone, as its own search arranged it, which needn't be the lowest way. What is added can squeeze the spectators into the rest of a small cell, which can cost more than on a wide face at this coverage. Only a metal atom that is added, bare or in a complex, may bond to spectators, and not if one of its ligands is their like. Any other bond to one counts as another species, and so as another step. Whether such a layer would form, or last at a process's temperature, isn't tested here.", "the_layer_alone_in_rev-vdW-DF2": {"copies_by_their_bonds": {"C to 1 Ir": 6}}, "known_errors": ["Against 9 binding energies of H, O and small molecules on Ru, Rh and Ir, derived from measurements, the mean absolute error was 0.33 eV (29% of the mean size) in rev-vdW-DF2, 0.49 (43%) in r²SCAN+rVV10, 0.33 (29%) in optB88-vdW and 0.29 (25%) in RPBE. In rev-vdW-DF2, all of them were too strong. RPBE's error is mostly that of NH₃ and two alkanes, which it binds too weakly or not at all. In rev-vdW-DF2, 7 differences between them of over 0.2 eV (0.61 on average) were 25% off, and 100% had the right sign. So rev-vdW-DF2 missed our pass mark (0.2 eV and 25%, with differences under 50% off and 85% right in sign). Trends between faces are barely tested. No measured case had a halogen, a precursor or a large ligand, or was on Mo or a compound.", "In all 26 whole reactions that were checked against tabulated enthalpies (of metal halides, carbonyls and RuO₄), all four methods put the way from the gaseous precursor to the film too far uphill, by a mean 1.6 to 1.9 eV a molecule (47% to 57% of the mean size). Their spread doesn't show this error, and how it's shared among the steps is unknown.", "That check is of clean faces. Among spectators only two values were checked, water's binding among O on Ru and CO's barrier to burning among O on Rh (with 0.44 of a layer, against the measured 0.5), and the mean absolute error was 0.18 eV (20% of the mean size) in rev-vdW-DF2, 0.33 (37%) in r²SCAN+rVV10, 0.18 (21%) in optB88-vdW and 0.27 (30%) in RPBE. These are too few for a pass.", "A lower arrangement may exist. A fragment that is no step's reactant has seldom had such a start.", "Of 161 random states and tops on covered faces, a search twice as long from another seed found one lower by over 0.1 eV for 29 (18%), by 1.12 eV at most, and only a higher one for 25. It found one for 1 of the 2 that had none.", "In 14 random cases with no spin in the narrower cells, VASP's r²SCAN+rVV10 gave the saddles' heights over their two ends within 0.008 eV of this program's on average (1.0% of their mean size), and 0.04 eV at worst."], "search": "The learned potential PET-MAD relaxed 56 starts, and then 48 changes to the lowest. The starts brought the free molecule down onto the layer or into a hole in it, or took its poses from the clean face, so a lower form may lie behind a barrier. One more had DFT's state on the clean face, held while the spectators settled. Another learned potential relaxed the lowest again. DFT relaxed 6 of the proposed structures.", "reaction": "IrF6(g) → IrF6*", "its_energy_eV": {"covered": {"rev-vdW-DF2": -2.62, "r²SCAN+rVV10": -3.32, "optB88-vdW": -2.83, "RPBE": -0.72, "range": "2.60 eV, 110% of their mean size (0.70 eV without RPBE)", "signs": "agree"}, "clean": {"rev-vdW-DF2": -2.34, "r²SCAN+rVV10": -2.91, "optB88-vdW": -2.52, "RPBE": -1.21}}, "rise_from_the_clean_face_eV": {"rev-vdW-DF2": -0.28, "r²SCAN+rVV10": -0.41, "optB88-vdW": -0.3, "RPBE": 0.49, "range": "0.90 eV, 243% of their mean size (0.13 eV without RPBE)", "signs": "differ, but only by RPBE's"}, "entrance": "PET-MAD pressed the molecule through the layer onto the slab and lifted it off in several ways, and DFT relaxed only the highest point of the lowest one or two, with the height of its centre held and springs that keep its bonds from stretching far, which can raise it. A point whose layer then moved by over 0.8 Å is passed over, so the easiest way in may be lower. It lay 3.8 Å from the slab, and at -1.13 eV against the free molecule in rev-vdW-DF2. So no clear barrier over the gas was seen, but the potential may hide one further in. The layer moved by up to 0.6 Å in that relaxation, so a point further in may lie higher.", "in_rev-vdW-DF2": {"bonded": "F to 1 Ir (×3)", "bonded_on_the_clean_face": "F to 1 Ir (×3)", "bonds_to_the_slab_Å": {"F4–Ir(s)": [2.16], "F5–Ir(s)": [2.15], "F7–Ir(s)": [2.16]}, "own_bonds_Å": {"Ir1–F2": 1.9, "Ir1–F3": 1.9, "Ir1–F4": 2.0, "Ir1–F5": 2.0, "Ir1–F6": 1.9, "Ir1–F7": 2.0}, "bader_charge_e": -1.32, "bader_charges_e": {"Ir1": 2.06, "F2": -0.53, "F3": -0.53, "F4": -0.6, "F5": -0.6, "F6": -0.53, "F7": -0.6}, "work_function_eV": {"the_layer_alone": 4.97, "with_it": 6.73}, "moment_of_the_cell_μB": 1.01, "wavenumbers_cm-1": "58 58 90 95 142 142 189 189 212 232 232 235 307 308 311 443 444 449 586 586 622", "to_the_nearest_spectators_Å": ["F5–H(l) 2.17", "F7–H(l) 2.18", "F4–H(l) 2.18"], "structure_Å": "Ir1 0.00 0.00 3.28; F2 -1.32 0.81 4.37; F3 1.36 0.74 4.37; F4 -1.39 -0.78 2.06; F5 0.03 1.60 2.06; F6 -0.04 -1.55 4.37; F7 1.37 -0.82 2.06; Ir(s) -1.39 -0.80 -0.09; Ir(s) -0.01 1.60 -0.09; Ir(s) 1.38 -0.79 -0.09; H(l) -0.69 3.59 2.52; H(l) 3.46 -1.21 2.52; H(l) -2.77 -2.39 2.53"}, "run_times": ["a search for a fragment's layers with the learned potential PET-MAD (152 atoms): 4,405 s on 16 vCPUs (AMD EPYC).", "anneals by molecular dynamics, and relaxations with a learned potential, and not DFT (120 atoms): 100 s on one shared H100.", "relaxations with a learned potential, and not DFT, 2 runs (120 to 127 atoms): 1 to 2 s each on one shared H100.", "rev-vdW-DF2 relaxation of a slab in our DFT code, 10 runs (120 to 127 atoms): 123 to 791 s each on 16 vCPUs (AMD EPYC, Intel Xeon).", "rev-vdW-DF2 single point on a slab in our DFT code, with a search for lower electronic states, 3 runs (120 atoms): 61 to 1,885 s each on 16 vCPUs (AMD EPYC, Intel Xeon).", "a search for a fragment's poses with the learned potential PET-MAD (103 atoms): 430 s on 16 vCPUs (AMD EPYC).", "a search for a fragment's poses among spectators with the learned potential PET-MAD (127 atoms): 1,059 s on 16 vCPUs (Intel Xeon).", "a search for spectators' places around a held fragment with the learned potential PET-MAD (127 atoms): 299 s on 16 vCPUs (AMD EPYC).", "r²SCAN+rVV10 single point on a slab in our DFT code, with a search for lower electronic states (120 atoms): 291 s on 16 vCPUs (AMD EPYC).", "optB88-vdW single point on a slab in our DFT code, with a search for lower electronic states (120 atoms): 122 s on 16 vCPUs (AMD EPYC).", "RPBE single point on a slab in our DFT code, with a search for lower electronic states (120 atoms): 105 s on 16 vCPUs (Intel Xeon).", "rev-vdW-DF2 single point on a slab in our DFT code, with a search for lower electronic states, 2 runs (127 atoms): 379 to 418 s each on 32 vCPUs (AMD EPYC).", "rev-vdW-DF2 force constants of an adsorbate by finite differences in our DFT code, 2 runs (127 atoms): 1,148 to 1,727 s each on 16 vCPUs (AMD EPYC, Intel Xeon).", "r²SCAN+rVV10 single point on a slab in our DFT code, with a search for lower electronic states, 2 runs (127 atoms): 1,683 to 2,340 s each on 32 vCPUs (AMD EPYC, Intel Xeon).", "optB88-vdW single point on a slab in our DFT code, with a search for lower electronic states, 2 runs (127 atoms): 273 to 274 s each on 32 vCPUs (AMD EPYC).", "RPBE single point on a slab in our DFT code, with a search for lower electronic states, 2 runs (127 atoms): 259 to 515 s each on 32 vCPUs (AMD EPYC).", "rev-vdW-DF2 relaxation with a molecule's height held in our DFT code, with the learned potential PET-MAD choosing the steps, 2 runs (127 atoms): 868 to 1,312 s each on 16 vCPUs (AMD EPYC, Intel Xeon)."]}